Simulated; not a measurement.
{"formula": "Mn3B4", "space_group": "Immm", "property": "vacancy", "of": {"defect": "B vacancy", "site": ["B", "4i", 0, 0, 0.4334], "charge": 0}, "method": {"name": "r²SCAN supercell, relaxed in a fixed cell", "program": "dft", "known_error": "In 25 pure metals the vacancy's energy was 0.3 eV from the measured one on average and up to 1.1 eV off; no alloy or metallic compound was checked, and of magnetic compounds only two oxides, whose O vacancies were 0.3 and 0.9 eV too high."}, "notes": ["It is in a ferromagnetic supercell of 91 atoms that repeats every 9.9 Å.", "In the compound the chemical potential of B is at most its element's, and wherever it is lower, the vacancy costs less by as much.", "An element's sites are numbered in the order in which the structure lists them.", "The remaining notes are on the crystal's structure and ground state.", "r²SCAN can give a metal moments that are too large, or that the real one lacks, and can choose the wrong order."], "values": {"formation_energy_with_its_atom_put_in_its_element_eV": 1.3, "the_same_with_no_atom_moved_eV": 1.39, "element_as": "α-rhombohedral B (space group R-3m)", "change_of_net_moment_muB": -0.4}, "structure": {"cell": {"a": 2.943, "b": 3.004, "c": 12.876}, "sites": [["Mn", "2a", 0, 0, 0], ["Mn", "4j", 0.5, 0, 0.1874], ["B", "4i", 0, 0, 0.4334], ["B", "4j", 0.5, 0, 0.3585]], "relaxed_in": "r²SCAN", "starting_structure": "a calculated one from the Materials Project"}, "ground_state": {"method": "r²SCAN", "program": "dft", "energy_above_hull_meV_per_atom": 20, "magnetic_order": "ferromagnetic"}, "notes_on_the_results": {"notes": ["Of the sites that DFT relaxed, the cheapest is B1.", "Relaxing moves the nearest atoms: 3 B by 0.03 Å inwards on average.", "A learned potential (PET-OMat) gave DFT its first guesses, and found no other low minimum by pushing the atoms around this vacancy. Also relaxed: B2, 0.61 eV higher (its largest move is B's 0.05 Å). That comparison is only on the relaxation's coarser k-points."]}, "run_times": {"this_property": ["The learned potential PET-OMat, relaxations of a supercell with a vacancy (90 atoms, 2 defect positions): 40 s on 16 vCPUs (AMD EPYC).", "r²SCAN relaxation in a fixed cell, 3 runs (3×3×3 k-mesh, spin-polarised, 4 steps): from 89 s (91 atoms) to 1.9 min (90 atoms) on 16 vCPUs (AMD EPYC), summing to 5.2 min.", "r²SCAN single point (7 atoms, 2,496 k-points, spin-polarised): 42 s on 16 vCPUs (AMD EPYC).", "r²SCAN single point (7 atoms, 351 k-points, spin-polarised): 22 s on 4 vCPUs (AMD EPYC).", "r²SCAN single point, 3 runs (90 atoms, spin-polarised): from 74 s (3×3×3 k-mesh) to 5.7 min (192 k-points) on 16 vCPUs (AMD EPYC), summing to 8.3 min.", "Together these used 4.0 vCPU-hours.", "Its runs, timed or not, include those on the perfect crystal, but not any shared ones behind its element's energy."]}}